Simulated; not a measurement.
{"subject": "Diffusion of one Cr adatom at a B step (with a triangular microfacet) of Zn(0001)", "series": ["Adatoms at a B step (with a triangular microfacet) of Zn(0001), in which the adatom changes", "Cr adatoms at a B step (with a triangular microfacet) of metals' close-packed faces, in which the substrate's metal changes"], "substrate": "The cell has Zn₁₀₈ and one adatom, in 7.78 × 18.63 Å at 90°, and is 25.9 Å high. It was cut from the hcp crystal (a = 2.594 Å in r²SCAN+rVV10, and r²SCAN+rVV10's c/a of 1.881), with close-packed rows along x, and its lowest 54 atoms are held. The slab is the vicinal (1 0 -1 8) face, whose straight steps have no kinks and lie only four or five rows apart. The clean slab was relaxed in each semilocal method, also from one random shake, which found nothing lower by over 0.02 eV. No other reconstruction was tried, whatever the real face does.", "method": {"r²SCAN+rVV10": "Plane-wave PAW in the DFT code, with a cutoff of 510 eV (the middle of a smooth one), 4 × 2 k-points shifted off Γ, Gaussian smearing of 0.15 eV extrapolated to zero, and a dipole correction. Spin is collinear, with a free moment. Each site and saddle is converged to 0.03 eV/Å on DFT's own forces, and each saddle's DFT curvature along its path is negative or nearly zero, unless a doubt says otherwise. Forces had an SCF tolerance of 1e-6 eV an atom, which is looser than the default. Each energy had the default, and the program's search for lower electronic states.", "PBEsol": "Converged in the same way at its own lattice constant (+0.1%), with a cutoff of 420 eV. Its points began at r²SCAN+rVV10's, and it had no search of its own for other sites or paths.", "RPBE": "Converged in the same way at its own lattice constant (+3.2%), with a cutoff of 420 eV. Its points began at r²SCAN+rVV10's, and it had no search of its own for other sites or paths.", "search": "The learned potential PET-OMat-S v1.0.0, corrected to this case's 6 r²SCAN+rVV10 points, proposed the structures. From 18 unlike places it found 1 site and traced 0 paths between sites. Exchange with the surface's atoms isn't covered. Every energy here is DFT's, but which sites a saddle joins, and the stability of each point in other directions, rest on that corrected potential.", "left_out": "The energies have no zero-point or thermal part, and no spin–orbit coupling. The cell is neutral, and the surface has no defects but those named."}, "known_errors": ["Against 5 measured barriers along steps, r²SCAN+rVV10's median error is 35% (0.27 eV), and against 10 measured Ehrlich–Schwoebel barriers it is 0.15 eV (120% of their mean size), with 0.68 eV the worst. PBEsol's are 39% and 136%, and RPBE's 30% and 98%. Always guessing the median measured value would err by 18% and 0.05 eV (44%), so both miss our marks. It was noticed afterwards that one measured descent probably counts from a trap at the step's brink. Counted so, r²SCAN+rVV10's median error falls to 0.10 eV (85%), which still misses. Real steps have kinks, at which descent can be easier. On flat faces, mostly of metals, r²SCAN+rVV10's barriers have a median error of 26% against 87 measurements, which misses our mark of 20%.", "Against 26 measured adsorption energies of metal atoms, nearly all on metals, r²SCAN+rVV10's median error is 26% (0.53 eV; always guessing the measured median gives 15%), and it binds too strongly in 21. That misses our mark of 10%.", "A harder search from other starts, begun on another potential, was made for 7 random cases of this sort (1 slower one had not ended, and may do worse). It changed none of 27 barriers by over 0.03 eV, and 1 more had a value in only one of the searches. Rearranged structures are only met by chance, and it met one over 0.1 eV below the usual search's lowest in none of those cases.", "In 4 random cases at steps, one more layer with a finer k-mesh and more vacuum changed barriers by a mean of 0.02 eV (4% of their mean size) and at most 0.05 eV, and adsorption energies by a mean of 0.01 eV (1% or less of their mean size) and at most 0.01 eV. It changed one case's Ehrlich–Schwoebel barriers by more, from +0.09 to -0.06 eV by a hop, and from -0.07 to -0.16 by exchange. Wider terraces weren't tried. "], "meanings": "An adsorption energy is from the clean slab and the free atom, and is negative where the atom binds. The terrace's hop runs along the step, between the first and second rows behind the edge's own. A barrier for descending counts from the lowest site at the brink, or from the terrace's if the brink has none. An Ehrlich–Schwoebel barrier is the descent's saddle less that of the terrace's hop. In an exchange the adatom takes the place of an atom of the edge, and pushes it out to the step's foot. Exchange on the terrace and along the foot isn't covered, though on some (100) faces it is the terrace's easier move.", "not_found": ["r²SCAN+rVV10 has no barrier for hopping on the terrace, as its search found no stable site or no path for that.", "r²SCAN+rVV10 has no barrier for hopping along the step's foot, as its search found no stable site or no path for that.", "r²SCAN+rVV10 has no barrier for descending by a hop, as its search found no stable site or no path for that."], "clean_surface": {"work_function_eV": {"r²SCAN+rVV10": 4.28, "PBEsol": 4.26, "RPBE": 3.95}}, "free_atom": {"moment_muB": {"r²SCAN+rVV10": 6.0, "PBEsol": 6.0, "RPBE": 6.0}}, "run_times": ["r²SCAN+rVV10 relaxation of a bulk metal in the DFT code (2 atoms): 10 s on 8 vCPUs (AMD EPYC).", "r²SCAN+rVV10 relaxation of a clean slab (108 atoms): 412 s on 16 vCPUs (AMD EPYC).", "search for sites and paths on the learned potential PET-OMat-S v1.0.0 (109 atoms): 144 s on 8 vCPUs (Intel Xeon).", "r²SCAN+rVV10 single points that steer the search in the DFT code, 3 runs (109 atoms): 20 to 22 s each on one H100.", "search for sites and paths on the learned potential PET-OMat-S v1.0.0, corrected to the DFT points so far (109 atoms): 89 s on 8 vCPUs (AMD EPYC).", "r²SCAN+rVV10 single point of a clean slab, with the search for lower states, in the DFT code (108 atoms): 24 s on one H100.", "r²SCAN+rVV10 states of a free atom in the DFT code (1 atoms): 31 s on 8 vCPUs (AMD EPYC).", "PBEsol relaxation of a bulk metal in the DFT code (2 atoms): 8 s on 8 vCPUs (AMD EPYC).", "PBEsol relaxation of a clean slab, 2 runs (108 atoms): 30 to 215 s each on 16 vCPUs (AMD EPYC).", "PBEsol single point of a clean slab, with the search for lower states, in the DFT code (108 atoms): 244 s on 16 vCPUs (AMD EPYC).", "PBEsol states of a free atom in the DFT code (1 atoms): 10 s on 8 vCPUs (AMD EPYC).", "RPBE relaxation of a bulk metal in the DFT code (2 atoms): 8 s on 8 vCPUs (AMD EPYC).", "RPBE relaxation of a clean slab, 2 runs (108 atoms): 67 to 287 s each on 16 vCPUs (AMD EPYC).", "RPBE single point of a clean slab, with the search for lower states, in the DFT code (108 atoms): 259 s on 16 vCPUs (AMD EPYC).", "RPBE states of a free atom in the DFT code (1 atoms): 10 s on 8 vCPUs (AMD EPYC)."]}